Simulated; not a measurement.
{"title": "Selective deposition: binding and first reactions of HexSH [hexanethiol] on bare Cu(111)", "notation": "A star marks what is bound to the surface.", "series": [{"series": "Selective deposition: HexSH [hexanethiol] on each surface", "what_changes": "the surface"}, {"series": "Selective deposition: each inhibitor on bare Cu(111)", "what_changes": "the inhibitor"}], "method": {"slab": "The slab was cut from the bulk crystal, with 4 atomic layers. The lowest 2 are held at the bulk's places. For this record DFT relaxed all but the 32 held atoms of the slab's 64 (Cu₆₄), in a periodic cell of 10.07 by 10.07 Å at 120° (0.88 nm²) that is 27.5 Å high.", "dft": "Plane-wave PAW DFT, with a cutoff of 510 eV (around which the plane waves fade out), a 4×4 mesh of k-points shifted from Γ by 0.5 and 0.5 of a step, Gaussian smearing of 0.2 eV and a dipole correction. Each gas is one molecule in a box, at the same cutoff. Structures were converged on r²SCAN+rVV10's own forces, to 0.03 eV/Å unless a doubt says otherwise, by our optimiser, in which a learned potential only chooses the next point. Each energy is then a single point with a search for lower electronic states, magnetic ones included. The values in optB88-vdW, rev-vdW-DF2 and RPBE are such single points on r²SCAN+rVV10's structures, and not those methods' own minima or saddles. RPBE has no dispersion term, so can put a state that dispersion binds, as it does a large adsorbed molecule, far too high.", "search_for_poses": "Poses of the whole molecule were proposed by the learned potential PET-MAD-S 1.6.0 and another learned potential, from 240 starts and by brief heating. DFT relaxed 6 of the lowest. The bound state is the lowest that stayed whole, of those and of the reactions' own starts, and a lower one may exist.", "search_for_reactions": "The sorts of reaction were chosen by rule, from the molecule's groups and the face's sites. Each was searched with the potential PET-MAD (PET-MAD-S 1.6, learned from r²SCAN without spin), with D3(BJ) added, from many docked starts at a few sites of each kind and from the lowest poses, by climbing from half-made bonds and by driving them. DFT followed the likeliest paths of the likeliest sorts, going by their tops and by how firmly their products are held. A product is its own path's, and a lower one may lie at another site. A saddle has a negative curvature in DFT, and was followed down on both sides. No barrier was searched for between the gas, the bound state and a path's own start. A lower path, or another reaction altogether, may exist.", "warnings": "The optimiser's points go through the program's interface for dynamics, which can warn of a trajectory's energy whenever the search jumps to an unrelated structure. A real change of electronic state at a given structure shows against its single point, and is then listed as a doubt.", "states": "All of these are r²SCAN+rVV10's, unless a key names another method. An atom's number is its place in the cell, and a bonded neighbour is any atom within about 1.3 times the sum of the covalent radii, which at a saddle can be a mere contact. Energies count from the surface before the step, with any arriving gas far away. An imaginary wavenumber is from DFT's curvature along a direction that the optimiser's model gave, so its size is a lower limit. Atoms' moments are Hirshfeld's. Where a molecule has no bound empty level, its LUMO is a state of its box. A d band's centre is taken from 10 eV below the Fermi level to 5 eV above. The dipole is the whole cell's, and is positive where its positive end is on top. Lists of vibrations hold the other atoms still, and so can give a smaller imaginary one. Positions are those of the molecule and the atoms that hold it, with the vacuum along +z."}, "known_errors": ["This method's transition states missed our check against measurements: r²SCAN+rVV10 put 18 of 19, mostly of small molecules on silicon and metals, lower against the gas than experiments do, and was off by 0.38 eV on average (76% of their mean size, or 3.7 decades in a rate at 250 °C), and rev-vdW-DF2 by 0.30 eV (59%). A second check judged r²SCAN+rVV10's mean errors by pass marks that we fixed beforehand. Its measurements are mostly of small molecules, and its desorptions mostly of weakly bound ones, near 200 K. The 55 free-energy barriers to desorption from metals were 22% off, mostly too high, which passes, but is no better than guessing one value for all (rev-vdW-DF2 was 30% off, mostly too low, and misses). Without Au and Ag r²SCAN+rVV10's error is 32%, which would miss. The 31 on bare oxides and graphite were 18% off, which passes (rev-vdW-DF2 was 29% off, and misses). The 20 prefactors of desorption were 1.5 decades off, mostly too high, which only just passes, but is no better than guessing one value for all. The 16 free-energy barriers to a first reaction on metals were 26% off, mostly too low, which misses (rev-vdW-DF2 was 26% off, mostly too low, and misses). The 14 free-energy barriers to a layer's decomposition on metals were 51% off, mostly too high, which misses, and is no better than guessing one value for all (rev-vdW-DF2 was 50% off, and misses). The worst was four times too high, in a perfect layer that left its fragments no free site, and 3 more layers gave no value. The 10 chances that a precursor reacts at a collision were 4.2 decades off, too high in 8, which misses, and is no better than guessing one value for all (rev-vdW-DF2 was 4.0 decades off, too high in 8, and misses). About half of those references are our estimates from the dose that saturates a face, whereas the calculation is for its best site. The 12 chances that H₂ or CH₄ reacts at a collision with a metal were 1.6 decades off, too high in 12, which passes (rev-vdW-DF2 was 1.0 decades off, too high in 10, and passes). The 43 full layers' densities were 27% off, which misses. On metals the outcome was right for 42 of 43 molecules that react on heating, and 18 of 27 that leave whole, which misses. Another 5 of its slowest cases hadn't ended. No rate was checked for a precursor of Mo, Ru or Hf, on a native oxide, or for any precursor on a layer.", "In r²SCAN+rVV10, 39 bound states moved by 0.02 eV on average (1% of the binding), and by 0.2 eV at most. The tops of 34 fastest reactions moved by 0.11 eV (11% of the barrier): four were lower by 0.1 to 0.5 eV, and three were higher, the worst by 0.8 and 1.2 eV. Once a slower reaction's top fell by 0.5 eV, which made it the fastest. Both searches share their potentials and their rules for sites, so they can miss the same path.", "Outside the rates, energies are electronic ones, extrapolated to no smearing, with no zero-point, thermal or entropy terms and no spin–orbit coupling. They hold for this slab and coverage, and the slab's size wasn't varied for this case.", "The face is one ideal slab, without steps, defects or impurities other than any that its description names, and it carries one such molecule in each cell.", "These are calculated steps on ideal slabs, and no forecast of whether or where a film grows, even where the methods agree. A rule that we built on such steps called 22 of 50 published cases of selective deposition rightly (44%), where always saying “no selectivity” gets 25."], "doubts": ["Some of these results are doubtful; see the notes after them."], "binding": {"value": {"quantity": "adsorption energy, which is negative where it binds. With its sign turned it's the barrier to desorption, if none lies in the way of adsorption", "eV": {"r²SCAN+rVV10": -1.39, "optB88-vdW": -1.22, "rev-vdW-DF2": -1.09, "RPBE": 0.37}, "agreement": "The slab's 3 methods with dispersion agree on the sign, and span 0.30 eV, or 22% of r²SCAN+rVV10's value. RPBE, without dispersion, has the opposite sign to r²SCAN+rVV10."}, "relaxed_poses_above_the_lowest_in_r²SCAN+rVV10_eV": "0.00, 0.00, 0.02, 0.09, 0.14, 0.25. These are the relaxations' own energies, before any search for a lower magnetic state.", "held_by": "1 bond between its S and the face's Cu", "shortest_distances_Å": {"its S to the face's Cu": 2.31}, "states": {"the surface alone": {"bonded_neighbours_Å": {"Cu52": "9 Cu at 2.50 to 2.52", "Cu63": "9 Cu at 2.50 to 2.52"}, "bader_charges_e": {"Cu52": -0.03, "Cu63": -0.03}, "work_function_eV": 4.93, "d_band_centres_from_the_fermi_level_eV": {"Cu52": -2.64, "Cu63": -2.64}, "dipole_e_Å": 0.0}, "the free molecule": {"bonded_neighbours_Å": {"S71": "H85 1.34, C70 1.82", "H82": "C69 1.09"}, "bader_charges_e": {"S71": 0.0, "H82": -0.02}, "homo_lumo_gap_eV": {"r²SCAN+rVV10": 5.42}}, "the bound molecule": {"bonded_neighbours_Å": {"Cu52": "S71 2.31, 9 Cu at 2.53 to 2.58", "Cu63": "9 Cu at 2.48 to 2.55", "S71": "H85 1.35, C70 1.84, Cu52 2.31", "H82": "C69 1.10"}, "bader_charges_e": {"Cu52": 0.09, "Cu63": -0.02, "S71": -0.01, "H82": -0.01, "sum over the atoms from the gas": 0.02}, "work_function_eV": 3.65, "dipole_e_Å": 0.63}}, "vibrations": {"method": "r²SCAN+rVV10, harmonic, with imaginary wavenumbers written as negative", "moving_atoms": "C6H14S", "zero_point_energy_less_the_reactants_eV": -0.01, "wavenumbers_per_cm": [3087, 3084, 3052, 3029, 3018, 3009, 3000, 2987, 2976, 2943, 2931, 2918, 2879, 2618, 1488, 1482, 1477, 1463, 1454, 1441, 1433, 1393, 1383, 1375, 1331, 1323, 1322, 1303, 1274, 1259, 1227, 1204, 1131, 1095, 1080, 1076, 1038, 1002, 961, 910, 904, 845, 758, 718, 703, 618, 492, 448, 390, 340, 263, 245, 188, 183, 160, 129, 101, 98, 91, 60, 52, 31, 20]}, "positions_Å": "Cu52 1.25 21.07 12.26; Cu63 -0.02 18.89 12.12; C65 3.37 14.83 15.78; C66 3.30 16.35 15.71; C67 1.87 16.88 15.62; C68 1.82 18.40 15.60; C69 0.41 18.93 15.38; C70 0.26 20.43 15.56; S71 1.35 21.49 14.53; H72 4.41 14.50 15.85; H73 2.92 14.38 14.89; H74 2.83 14.45 16.65; H75 3.86 16.70 14.84; H76 3.79 16.79 16.59; H77 1.41 16.49 14.70; H78 1.27 16.49 16.45; H79 2.47 18.75 14.79; H80 2.23 18.79 16.54; H81 -0.29 18.45 16.07; H82 0.07 18.65 14.37; H83 -0.75 20.76 15.28; H84 0.45 20.73 16.59; H85 2.53 20.95 14.91"}, "reactions": [{"sort": "scission of its S–H bond", "equation": "HexSH → C₆H₁₃S* + H*, by S–H scission", "reacting_bonds": {"where_the_path's_search_began": "with the molecule's H brought to a Cu atom bonded to nine Cu, and its S to a Cu atom bonded to nine Cu", "bonds_to_break": ["S71–H85"], "pairs_that_the_search_drew_together": ["H85–Cu62", "S71–Cu50"]}, "outcome": "One saddle was found on the path. The product has a lower form, which a learned potential found and DFT relaxed, and the way to it wasn't calculated. The reaction energy is that form's.", "values": [{"quantity": "barrier, from the bound molecule to the highest saddle", "eV": {"r²SCAN+rVV10": 0.41, "optB88-vdW": 0.54, "rev-vdW-DF2": 0.47, "RPBE": 0.53}, "agreement": "The slab's 3 methods with dispersion span 0.13 eV, or 32% of r²SCAN+rVV10's value."}, {"quantity": "energy of the highest saddle, from the reactants apart", "eV": {"r²SCAN+rVV10": -0.98, "optB88-vdW": -0.68, "rev-vdW-DF2": -0.62, "RPBE": 0.9}, "agreement": "The slab's 3 methods with dispersion agree on the sign, and span 0.36 eV, or 37% of r²SCAN+rVV10's value. RPBE, without dispersion, has the opposite sign to r²SCAN+rVV10."}, {"quantity": "reaction energy with all the products on the surface, from the reactants apart", "eV": {"r²SCAN+rVV10": -2.18, "optB88-vdW": -1.67, "rev-vdW-DF2": -1.62, "RPBE": -0.03}, "agreement": "The slab's 3 methods with dispersion agree on the sign, and span 0.56 eV, or 26% of r²SCAN+rVV10's value."}], "states": [{"state": "the path's start", "is": "a minimum", "energy_eV": -1.36, "lengths_Å": {"S71–H85": 1.35, "H85–Cu62": 2.8, "S71–Cu50": 2.35}, "bonded_neighbours_Å": {"Cu50": "S71 2.35, 9 Cu at 2.55 to 2.59", "Cu62": "9 Cu at 2.48 to 2.55", "S71": "H85 1.35, C70 1.84, Cu50 2.35", "H85": "S71 1.35"}, "bader_charges_e": {"Cu50": 0.09, "Cu62": -0.04, "S71": 0.0, "H85": 0.0, "sum over the atoms from the gas": 0.03}, "work_function_eV": 3.81, "dipole_e_Å": 0.55}, {"state": "the saddle", "is": "a saddle", "energy_eV": -0.98, "lengths_Å": {"S71–H85": 1.67, "H85–Cu62": 1.8, "S71–Cu50": 2.32}, "imaginary_wavenumber_per_cm": 914, "bonded_neighbours_Å": {"Cu50": "S71 2.32, 9 Cu at 2.51 to 2.61", "Cu62": "H85 1.80, 9 Cu at 2.48 to 2.61, S71 2.65", "S71": "H85 1.67, C70 1.86, Cu50 2.32, Cu62 2.65", "H85": "S71 1.67, Cu62 1.80"}, "bader_charges_e": {"Cu50": 0.1, "Cu62": 0.06, "S71": -0.25, "H85": -0.04, "sum over the atoms from the gas": -0.27}, "work_function_eV": 4.0, "dipole_e_Å": 0.46}, {"state": "the path's end", "is": "a minimum", "energy_eV": -1.94, "lengths_Å": {"S71–H85": 2.96, "H85–Cu62": 1.78, "S71–Cu50": 2.27}, "bonded_neighbours_Å": {"Cu50": "S71 2.27, 9 Cu at 2.48 to 2.60", "Cu62": "H85 1.78, S71 2.33, 9 Cu at 2.52 to 2.69", "S71": "C70 1.87, Cu50 2.27, Cu62 2.33, Cu61 2.43", "H85": "Cu63 1.65, Cu51 1.74, Cu62 1.78"}, "bader_charges_e": {"Cu50": 0.11, "Cu62": 0.22, "S71": -0.46, "H85": -0.3, "sum over the atoms from the gas": -0.72}, "work_function_eV": 4.11, "dipole_e_Å": 0.41, "other_bonds_since_the_reactants": "Cu51–H85, Cu61–S71, Cu62–S71 and Cu63–H85 formed"}, {"state": "the settled product", "bonded_neighbours_Å": {"Cu50": "S71 2.24, 9 Cu at 2.46 to 2.69", "Cu62": "H85 1.73, 9 Cu at 2.49 to 2.59", "S71": "C70 1.86, Cu50 2.24, Cu49 2.29, Cu61 2.33", "H85": "Cu63 1.72, Cu62 1.73, Cu51 1.73"}, "bader_charges_e": {"Cu50": 0.12, "Cu62": 0.11, "S71": -0.47, "H85": -0.31}, "work_function_eV": 3.98, "dipole_e_Å": 0.47}], "vibrations_at_its_top": {"method": "r²SCAN+rVV10, harmonic, with imaginary wavenumbers written as negative", "moving_atoms": "C6H14CuS", "zero_point_energy_less_the_reactants_eV": -0.17, "wavenumbers_per_cm": [3082, 3074, 3051, 3035, 3023, 3012, 3001, 2973, 2972, 2951, 2947, 2923, 2849, 1487, 1480, 1476, 1464, 1455, 1449, 1439, 1392, 1379, 1364, 1325, 1323, 1317, 1293, 1270, 1251, 1215, 1197, 1125, 1078, 1069, 1055, 1035, 1016, 986, 969, 898, 861, 774, 721, 709, 662, 620, 448, 417, 270, 253, 246, 200, 177, 170, 163, 160, 145, 142, 114, 96, 86, 67, 57, 34, 15, -915]}, "positions_Å": {"the saddle": "Cu50 -1.24 8.00 12.27; Cu62 -3.84 7.99 12.14; C65 3.57 13.36 15.72; C66 2.06 13.20 15.73; C67 1.62 11.75 15.63; C68 0.11 11.57 15.62; C69 -0.30 10.14 15.26; C70 -1.81 9.99 15.16; S71 -2.32 8.45 14.27; H72 3.87 14.41 15.73; H73 4.01 12.90 14.82; H74 4.03 12.86 16.59; H75 1.64 13.75 14.87; H76 1.64 13.66 16.62; H77 2.04 11.32 14.71; H78 2.06 11.17 16.46; H79 -0.32 12.25 14.87; H80 -0.32 11.86 16.59; H81 0.11 9.42 15.97; H82 0.15 9.90 14.28; H83 -2.28 9.93 16.14; H84 -2.25 10.83 14.61; H85 -3.54 9.22 13.42", "the settled product": "Cu49 0.00 5.80 12.19; Cu50 -1.22 8.08 12.17; Cu51 -2.54 10.21 12.18; Cu61 -2.58 5.75 12.19; Cu62 -3.80 8.01 12.18; Cu63 -5.04 10.17 12.19; C65 2.70 12.21 15.70; C66 1.47 11.31 15.65; C67 1.82 9.83 15.59; C68 0.60 8.92 15.57; C69 0.97 7.46 15.43; C70 -0.20 6.49 15.40; S71 -1.27 6.66 13.89; H72 2.43 13.27 15.70; H73 3.34 12.03 14.82; H74 3.30 12.01 16.59; H75 0.86 11.57 14.77; H76 0.83 11.51 16.52; H77 2.42 9.65 14.69; H78 2.46 9.57 16.44; H79 -0.05 9.22 14.74; H80 0.01 9.07 16.48; H81 1.62 7.16 16.26; H82 1.58 7.31 14.52; H83 0.13 5.45 15.41; H84 -0.88 6.66 16.24; H85 -3.78 9.46 13.12"}}, {"sort": "scission of its C–S bond", "equation": "HexSH → SH* + C₆H₁₃*", "reacting_bonds": {"where_the_path's_search_began": "over one Cu atom", "bonds_to_break": ["C70–S71"], "pairs_that_the_search_drew_together": ["C70–Cu52", "S71–Cu52"]}, "outcome": "One saddle was found on the path.", "doubts": ["Some of these results are doubtful; see the notes after them."], "values": [{"quantity": "barrier, from the bound molecule to the highest saddle", "eV": {"r²SCAN+rVV10": 0.94, "optB88-vdW": 1.05, "rev-vdW-DF2": 1.06, "RPBE": 1.07}, "agreement": "The slab's 3 methods with dispersion span 0.12 eV, or 13% of r²SCAN+rVV10's value."}, {"quantity": "energy of the highest saddle, from the reactants apart", "eV": {"r²SCAN+rVV10": -0.45, "optB88-vdW": -0.17, "rev-vdW-DF2": -0.03, "RPBE": 1.44}, "agreement": "The slab's 3 methods with dispersion agree on the sign, and span 0.42 eV, or 93% of r²SCAN+rVV10's value. RPBE, without dispersion, has the opposite sign to r²SCAN+rVV10."}, {"quantity": "reaction energy with all the products on the surface, from the reactants apart", "eV": {"r²SCAN+rVV10": -1.58, "optB88-vdW": -1.03, "rev-vdW-DF2": -0.97, "RPBE": 0.8}, "agreement": "The slab's 3 methods with dispersion agree on the sign, and span 0.61 eV, or 39% of r²SCAN+rVV10's value. RPBE, without dispersion, has the opposite sign to r²SCAN+rVV10."}], "states": [{"state": "the saddle", "is": "a saddle", "energy_eV": -0.45, "lengths_Å": {"C70–S71": 2.73, "C70–Cu52": 3.78, "S71–Cu52": 2.27}, "imaginary_wavenumber_per_cm": 145, "bonded_neighbours_Å": {"Cu52": "S71 2.27, 9 Cu at 2.50 to 2.60", "C70": "H83 1.08, H84 1.08, C69 1.47", "S71": "H85 1.36, Cu52 2.27, Cu53 2.31"}, "bader_charges_e": {"Cu52": 0.11, "C70": -0.05, "S71": -0.32, "sum over the atoms from the gas": -0.3}, "moments_muB": {"cell": 0.71, "Cu52": 0.0, "C70": 0.52, "S71": -0.01}, "work_function_eV": 4.03, "dipole_e_Å": 0.44, "other_bonds_since_the_reactants": "Cu53–S71 formed"}, {"state": "the path's end", "is": "a minimum", "energy_eV": -1.58, "lengths_Å": {"C70–S71": 4.85, "C70–Cu52": 3.95, "S71–Cu52": 2.28}, "bonded_neighbours_Å": {"Cu52": "S71 2.28, 9 Cu at 2.49 to 2.59", "C70": "H84 1.10, H83 1.11, C69 1.54, Cu63 2.13, Cu59 2.30", "S71": "H85 1.37, Cu52 2.28, Cu53 2.30, Cu56 2.66"}, "bader_charges_e": {"Cu52": 0.11, "C70": -0.33, "S71": -0.39, "sum over the atoms from the gas": -0.76}, "work_function_eV": 4.07, "dipole_e_Å": 0.43, "other_bonds_since_the_reactants": "Cu53–S71, Cu56–S71, Cu59–C70 and Cu63–C70 formed"}], "notes_on_the_results": {"doubts": ["In the saddle the molecule comes within 2.4 Å of its periodic image, so the values are those of a crowded layer."]}}], "other_sorts_that_were_searched": [{"sort": "scission of one of its C–H bonds", "equation": "HexSH → C₆H₁₃S* + H*, by C–H scission", "outcome": "The potential ranked it behind those above, so DFT didn't follow it."}], "rates": {"about": "Rates are by transition-state theory, from each named method's energies on r²SCAN+rVV10's structures, with a value for each temperature. The spread is the range of the methods' logarithms. rev-vdW-DF2 and optB88-vdW are close kin, so their agreement shows little. Gases are ideal, with their translation, rigid rotation, symmetry number and spin. Calculated vibrations are r²SCAN+rVV10's harmonic ones, of the whole molecule and of the surface's light atoms that it engages. A small imaginary one counts as real, and any under 50 cm⁻¹ is raised to that. Estimated vibrations come from a rule of ours, which turns a gas's rigid motions into soft vibrations and is fitted to calculated ones, so their prefactors are only typical ones. On 919 calculated states, most of them outside that fit, it misses the free energy's thermal part by 12% on average (about 13-fold in a rate at 280 °C), and by far more with bulky ligands, so it's shifted to match a like calculated state where there is one. Every site is taken to cover 0.2 nm², to match the calculated one, to ignore its neighbours and to trap each molecule that strikes it while it's empty. Desorption follows from that by detailed balance. “At once” marks a constant over kT/h, about 10¹³ s⁻¹, where this theory fails and no spread is given. A reaction's rate is how fast an unreacted site is converted for good, if that were its only reaction. A product can fall back until its by-product leaves, or until a further step uses it up, which is assumed to take a second. Only the time that a site spends unreacted is counted, so a rate can exceed that step's. An H atom that splits off an arriving molecule on a metal is assumed not to return. The rate includes the wait for a molecule, so it can't exceed the collisions, and methods that all reach that limit may still differ on the barrier. Tunnelling, other conformers and a weakly bound molecule's free gliding are left out, so the spread isn't the whole error. These are single steps on an ideal face, and not rates of growth.", "celsius": [150, 250, 350, 450], "gas_pressure_Pa": 10, "log10_collisions_with_a_site_per_second": [4.4, 4.3, 4.3, 4.3], "the_whole_molecule": {"vibrations": "calculated", "entropy_of_adsorption_J_per_mol_K_at_250_C_and_1_bar": -191, "desorption": {"log10_prefactor_per_second_at_250_C": 18.1, "arrhenius_activation_energy_eV_at_250_C": {"r²SCAN+rVV10": 1.33, "rev-vdW-DF2": 1.03, "optB88-vdW": 1.16}, "log10_rate_constant_per_second": {"r²SCAN+rVV10": [2.3, 5.3, 7.4, 8.8], "rev-vdW-DF2": [5.8, 8.2, 9.8, 10.9], "optB88-vdW": [4.3, 6.9, 8.7, 10.0], "spread": [3.5, 2.9, 2.4, 2.1]}}, "log10_share_of_sites_taken_if_it_did_not_react": {"r²SCAN+rVV10": [0.0, -1.0, -3.1, -4.6], "rev-vdW-DF2": [-1.5, -3.9, -5.5, -6.6], "optB88-vdW": [-0.3, -2.6, -4.4, -5.7], "spread": [1.5, 2.9, 2.4, 2.0]}}, "reactions": [{"equation": "HexSH → C₆H₁₃S* + H*, by S–H scission", "note": "By r²SCAN+rVV10 at 350 °C its H could return within a second, so its rate holds only if that H is carried off.", "vibrations": "calculated", "over_its_transition_state_from_the_bound_molecule": {"log10_prefactor_per_second_at_250_C": 13.3, "arrhenius_activation_energy_eV_at_250_C": {"r²SCAN+rVV10": 0.3, "rev-vdW-DF2": 0.35, "optB88-vdW": 0.43}, "log10_rate_constant_per_second": {"r²SCAN+rVV10": [9.8, 10.4, 10.9, 11.2], "rev-vdW-DF2": [9.1, 9.9, 10.4, 10.8], "optB88-vdW": [8.2, 9.2, 9.8, 10.3], "spread": [1.6, 1.2, 1.1, 0.9]}}, "log10_reverse_rate_constant_per_second": {"r²SCAN+rVV10": [-0.1, 2.6, 4.4, 5.7], "rev-vdW-DF2": [2.4, 4.5, 6.0, 7.1], "optB88-vdW": [2.4, 4.6, 6.1, 7.2], "spread": [2.5, 2.0, 1.7, 1.5]}, "log10_chance_that_a_colliding_molecule_reacts_before_it_leaves": {"r²SCAN+rVV10": [0.0, 0.0, 0.0, 0.0], "rev-vdW-DF2": [0.0, 0.0, -0.1, -0.3], "optB88-vdW": [0.0, 0.0, 0.0, -0.2], "spread": [0.0, 0.0, 0.1, 0.3]}, "log10_rate_per_site_per_second_if_it_were_the_only_reaction": {"r²SCAN+rVV10": [4.4, 4.3, 4.3, 4.3], "rev-vdW-DF2": [4.4, 4.3, 4.2, 3.9], "optB88-vdW": [4.4, 4.3, 4.3, 4.1], "spread": [0.0, 0.0, 0.1, 0.4]}}, {"equation": "HexSH → SH* + C₆H₁₃*", "note": "By r²SCAN+rVV10 at 150 °C its product mostly falls back, so its rate rests on the assumed further step, and would be higher if that is quicker, as when its parts move apart on the metal or one of them desorbs.", "vibrations": "calculated and estimated", "over_its_transition_state_from_the_bound_molecule": {"log10_prefactor_per_second_at_250_C": 13.3, "log10_rate_constant_per_second": {"r²SCAN+rVV10": [2.8, 4.8, 6.1, 7.1], "rev-vdW-DF2": [1.4, 3.6, 5.2, 6.3], "optB88-vdW": [1.5, 3.8, 5.3, 6.4], "spread": [1.4, 1.2, 0.9, 0.8]}}, "log10_rate_per_site_per_second_if_it_were_the_only_reaction": {"r²SCAN+rVV10": [2.1, 0.7, -1.7, -3.4], "rev-vdW-DF2": [-3.0, -5.2, -6.7, -7.7], "optB88-vdW": [-2.6, -4.6, -6.2, -7.3], "spread": [5.1, 5.9, 5.0, 4.3]}}]}, "notes_on_the_results": {"doubts": ["The bound molecule comes within 2.5 Å of its periodic image, so its energy includes that contact."]}, "run_times": ["placing of the adsorbate's starts, by geometry alone: 4 s on 4 vCPUs (Intel Xeon).", "relaxations with a learned potential, and not DFT, 2 runs (85 atoms): 1 to 34 s each on one shared H100.", "anneals by molecular dynamics, and relaxations with a learned potential, and not DFT, 3 runs (85 atoms): 15 to 67 s each on one shared H100.", "search for poses with the learned potential PET-MAD-S 1.6.0 and D3 (85 atoms): 1,119 s on 16 vCPUs (AMD EPYC).", "r²SCAN+rVV10 relaxation, with the learned potential PET-MAD choosing the steps, 9 runs (64 to 85 atoms): 88 to 580 s each on 16 vCPUs (AMD EPYC).", "r²SCAN+rVV10 single point, with a search for lower electronic states, 10 runs (64 to 85 atoms): 512 to 1,039 s each on 16 vCPUs (AMD EPYC, Intel Xeon).", "r²SCAN+rVV10 relaxation of a molecule in the DFT code, with the learned potential PET-MAD choosing the steps (21 atoms): 25 s on 8 vCPUs (AMD EPYC).", "r²SCAN+rVV10 single point of a molecule in the DFT code, with a search for lower electronic states (21 atoms): 30 s on 8 vCPUs (AMD EPYC).", "search for the step's paths with the learned potential PET-MAD and D3(BJ), 3 runs (85 atoms): 1,543 to 2,406 s each on 16 vCPUs (AMD EPYC).", "r²SCAN+rVV10 search for saddles and their ends in the DFT code, with the learned potential PET-MAD choosing the steps, 2 runs (85 atoms): 2,989 to 4,236 s each on 16 vCPUs (AMD EPYC).", "rev-vdW-DF2 single point, with a search for lower electronic states, 3 runs (64 to 85 atoms): 217 to 511 s each on 16 vCPUs (AMD EPYC).", "optB88-vdW single point, with a search for lower electronic states, 3 runs (64 to 85 atoms): 224 to 474 s each on 16 vCPUs (AMD EPYC).", "RPBE single point, with a search for lower electronic states, 3 runs (64 to 85 atoms): 202 to 489 s each on 16 vCPUs (AMD EPYC).", "rev-vdW-DF2 single point of a molecule in the DFT code, with a search for lower electronic states (21 atoms): 24 s on 8 vCPUs (AMD EPYC).", "optB88-vdW single point of a molecule in the DFT code, with a search for lower electronic states (21 atoms): 24 s on 8 vCPUs (AMD EPYC).", "RPBE single point of a molecule in the DFT code, with a search for lower electronic states (21 atoms): 14 s on 8 vCPUs (AMD EPYC).", "rev-vdW-DF2 single points on 3 structures in the DFT code, with a search for lower electronic states (85 atoms): 1,102 s on 16 vCPUs (AMD EPYC).", "optB88-vdW single points on 3 structures in the DFT code, with a search for lower electronic states (85 atoms): 1,118 s on 16 vCPUs (AMD EPYC).", "RPBE single points on 3 structures in the DFT code, with a search for lower electronic states (85 atoms): 1,303 s on 16 vCPUs (AMD EPYC).", "r²SCAN+rVV10 search for saddles and their ends in the DFT code, with the learned potential PET-MAD choosing the steps (85 atoms): 6,935 s on 32 vCPUs (AMD EPYC).", "r²SCAN+rVV10 single point, with a search for lower electronic states, 3 runs (85 atoms): 432 to 577 s each on 32 vCPUs (AMD EPYC).", "rev-vdW-DF2 single points on 3 structures in the DFT code, with a search for lower electronic states (85 atoms): 766 s on 32 vCPUs (AMD EPYC).", "optB88-vdW single points on 3 structures in the DFT code, with a search for lower electronic states (85 atoms): 774 s on 32 vCPUs (AMD EPYC).", "RPBE single points on 3 structures in the DFT code, with a search for lower electronic states (85 atoms): 729 s on 32 vCPUs (Intel Xeon).", "r²SCAN+rVV10 force constants by finite differences in the DFT code, 7 runs (64 to 85 atoms): 354 to 4,427 s each on 16 vCPUs (AMD EPYC, Intel Xeon).", "r²SCAN+rVV10 force constants by finite differences in the DFT code (21 atoms): 573 s on 8 vCPUs (AMD EPYC)."]}